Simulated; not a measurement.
{"formula": "Na6I5Cl", "space_group": "C2/m", "property": "electric field gradients and quadrupole couplings", "method": {"name": "r²SCAN+rVV10", "program": "dft", "known_error": "In our tests on 74 crystals, 83 quadrupole couplings of various elements lay typically 10% from the measured ones, and within 25% four times in five, though small ones can be far off."}, "notes": ["The gradients are for atoms at rest. Vzz is the tensor's principal value of largest size. A coupling is the size of eQVzz/h, for the isotope's tabulated quadrupole moment Q (Stone, IAEA, INDC(NDS)-0833, 2021). A site's number counts its element's sites in the structure's order.", "Spin–orbit coupling is left out, which can move the gradients at and beside I. In our tests it moved some heavy elements' by next to nothing, and Bi's in Bi₂Se₃ by over half.", "The remaining notes are on the crystal's structure and ground state.", "The gap of a halide in r²SCAN+rVV10 is typically 25 to 35% too narrow, by our tests.", "With spin–orbit coupling a gap in r²SCAN+rVV10 is usually too narrow, so it needn't be nearer the real one than the gap without."], "caution": "Some of these results are doubtful; see the notes after them.", "structure": {"cell": {"a": 7.692, "b": 13.313, "c": 7.677, "beta": 109.52}, "sites": [["Na", "4i", 0.2693, 0, 0.7389], ["Na", "8j", 0.2342, 0.3448, 0.7374], ["I", "2a", 0, 0, 0], ["I", "4g", 0, 0.3309, 0], ["I", "4h", 0, 0.1666, 0.5], ["Cl", "2d", 0, 0.5, 0.5]], "relaxed_in": "r²SCAN+rVV10", "starting_structure": "a calculated one from the Alexandria database"}, "values": {"sites": {"Na1": {"Vzz_1e21_V_per_m2": 0.25, "asymmetry": 0.21, "isotope": "23Na", "quadrupole_coupling_size_MHz": 0.627, "highest_NQR_line_MHz": 0.316}, "Na2": {"Vzz_1e21_V_per_m2": 0.24, "asymmetry": 0.11, "isotope": "23Na", "quadrupole_coupling_size_MHz": 0.607, "highest_NQR_line_MHz": 0.304}, "I1": {"Vzz_1e21_V_per_m2": 5.7, "asymmetry": 0.4, "isotope": "127I", "quadrupole_coupling_size_MHz": 94.9, "highest_NQR_line_MHz": 27.6}, "I2": {"Vzz_1e21_V_per_m2": 3.49, "asymmetry": 0.92, "isotope": "127I", "quadrupole_coupling_size_MHz": 58.1, "highest_NQR_line_MHz": 15.6}, "I3": {"Vzz_1e21_V_per_m2": -4.92, "asymmetry": 0.0, "isotope": "127I", "quadrupole_coupling_size_MHz": 81.8, "highest_NQR_line_MHz": 24.5}, "Cl": {"Vzz_1e21_V_per_m2": 0.072, "asymmetry": 0.11, "Vzz_axis": "at 50° to its shortest bond (to Na)", "isotope": "35Cl", "quadrupole_coupling_size_MHz": 0.143, "highest_NQR_line_MHz": 0.072}}}, "ground_state": {"method": "r²SCAN+rVV10", "program": "dft", "energy_above_hull_meV_per_atom": 19, "magnetic_order": "none"}, "notes_on_the_results": {"notes": ["By Löwdin's projections, Cl's p orbital along the axis of Vzz holds 1.93 electrons, and the two across it 1.93 each on average. These counts move charge from anions to cations, so they compare only between sites with like neighbours, and to about 0.03 electron. In our tests an imbalance of under 0.2 electron followed the gradient poorly.", "Where the asymmetry is near 1, Vzz's sign and axis say little."]}, "run_times": {"this_property": ["r²SCAN+rVV10 single point with electric field gradients (12 atoms, 5×5×5 k-mesh): 11 s on 16 vCPUs (Intel Xeon).", "r²SCAN+rVV10 single point (12 atoms, 5×5×5 k-mesh): 20 s on 16 vCPUs (Intel Xeon).", "Together these used 8.3 vCPU-minutes."]}}